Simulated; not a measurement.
{"step": "CHC(CF2)O* → CHC(CF)O* + F*", "face": "Cu(111)", "about": "Part of a network of reactions for the thermal atomic layer deposition of Cu on itself. The slab was cut from the crystal at rev-vdW-DF2's lattice (a = 3.608 Å), and is 6.2 Å thick, with its lowest 50% of atoms held. In rev-vdW-DF2's tests of this slab with Cl, CO and an adatom, a finer k-mesh than the energies' moved an energy of adsorption by up to 0.02 eV (1.4%), a wider cell (where the site was the same) by 0.03 eV (2.2%), and more held layers by 0.04 eV (3.0%), where the percentages are of those energies' mean size.", "method": "Plane-wave PAW DFT in our DFT code. rev-vdW-DF2 made the structures and vibrations, from starts that learned potentials proposed, and r²SCAN+rVV10, optB88-vdW and RPBE are single points on those structures. optB88-vdW is close kin to rev-vdW-DF2, so their agreement shows little, and RPBE has no dispersion, so it binds large fragments too weakly. A star marks what is adsorbed. Each fragment is alone in its cell on a clean face, where a film that grows is crowded and rough. Energies are electronic, with no zero-point energy unless they say so. The slab is Cu64, with its lowest 32 atoms held, in a cell of 0.90 nm² by 22.5 Å, with a dipole correction. Its k-mesh is 2×2 shifted for structures and 4×4 shifted for energies, which are extrapolated from a Gaussian smearing of 0.2 eV. Each energy had a search for lower electronic states. rev-vdW-DF2's also tested for a magnet, and the other methods have spin only where it found one. Wavenumbers are with the slab held still, so by the reduced mass the stretch of a bond to one of its atoms is too low, by up to about half where that atom is much the lighter. Reactants and products are each at their lowest found, and apart, from runs that aren't among those timed here. Atoms count as bonded within 1.22 times the sum of their covalent radii plus 0.1 Å, and hollows of different stacking aren't told apart.", "search": "The learned potential PET-MAD began 18 scans and 40 guesses with the bonds half made, and refined the lowest, which it also tried at 24 other places. Another learned potential climbed from 32 copies of the lowest tops. DFT tried 3 of the lowest paths, and a lower one may exist. Moves between sites and conformers are taken to be faster than the step. One calculator jumped between all these structures, which is the likely cause of any warning on its trajectory's energy.", "known_errors": ["Against 15 barriers of small molecules on Ru, Rh, Ir and NiAl, derived from measurements (three are those of functionals that match molecular beams, one of them RPBE), the mean absolute error was 0.41 eV (46% of the mean size) in rev-vdW-DF2, 0.50 (55%) in r²SCAN+rVV10, 0.35 (39%) in optB88-vdW and 0.16 (18%) in RPBE. On average rev-vdW-DF2 put the 7 from the gas 0.56 eV (77%) too low, the 5 splittings on the surface 0.29 eV (31%) too low and the 3 recombinations 0.28 eV (22%) too high. In rev-vdW-DF2, 29 differences between them of over 0.2 eV (0.87 on average) were 58% off, and 86% had the right sign. So rev-vdW-DF2 missed our pass mark (0.2 eV and 25%, with differences under 50% off and 85% right in sign). RPBE met it. Trends between faces are barely tested. No measured case had a halogen, a precursor or a large ligand, or was on Mo or a silicide.", "A random 162 steps were searched again on PET-MAD alone, about three times as hard and from another seed. In rev-vdW-DF2 its top was over 0.1 eV lower (about 14% of a typical barrier) in 24, and that much higher in 11. Only 10 of the lower ones were converged saddles that lead to the products, and those were at most 0.5 eV lower.", "As a test of the program alone, VASP made r²SCAN+rVV10 single points on the same structures for 1099 steps of smaller fragments without spin. Its barriers differed from our DFT code's by a mean 0.004 eV (0.6% of their mean size), and by at most 0.03."], "outcome": "The top is a saddle that was converged on DFT's forces, with a negative curvature along its mode. DFT relaxations from its two sides gave the structures before and after it. Those could stop at 0.05 eV/Å, so either may be a shelf and no true minimum.", "top_above_the_reactants_eV": {"rev-vdW-DF2": 0.57, "r²SCAN+rVV10": 0.47, "optB88-vdW": 0.54, "RPBE": 0.67, "range": "0.20 eV, 36% of their mean size (0.10 eV without RPBE)"}, "reaction_energy_eV": {"rev-vdW-DF2": -0.01, "r²SCAN+rVV10": -0.27, "optB88-vdW": -0.01, "RPBE": 0.15, "range": "0.42 eV, 382% of their mean size (0.26 eV without RPBE)", "signs": "differ, but only by RPBE's"}, "rates": {"about": "By transition-state theory, at kT/h over the highest in free energy of the top and the two sides, with no tunnelling, diffusion or count of equivalent paths. Where two fragments meet, a constant is per site, and is to be multiplied by both coverages. The adsorbate's atoms vibrate harmonically on a rigid slab, with imaginary modes and those under 50 cm⁻¹ raised to that, which understates the entropy of what is loosely bound.", "°C": [200, 300, 400], "forward": {"rev-vdW-DF2_zero_point_change_to_the_top_eV": -0.08, "rev-vdW-DF2_prefactor_over_the_top_at_300_°C_per_s": "8.2e+12", "log10_rate_constant_per_s": {"rev-vdW-DF2": [7.7, 8.6, 9.3], "r²SCAN+rVV10": [8.7, 9.5, 10.1], "optB88-vdW": [8.0, 8.9, 9.5], "RPBE": [6.6, 7.8, 8.6], "range": [2.1, 1.7, 1.5], "range_without_RPBE": [1.0, 0.9, 0.8]}}, "backward": {"rev-vdW-DF2_zero_point_change_to_the_top_eV": 0.01, "rev-vdW-DF2_prefactor_over_the_top_at_300_°C_per_s": "4.5e+12", "log10_rate_constant_per_s": {"rev-vdW-DF2": [6.4, 7.5, 8.2], "r²SCAN+rVV10": [4.7, 6.1, 7.0], "optB88-vdW": [6.6, 7.7, 8.4], "RPBE": [7.0, 8.0, 8.7], "range": [2.3, 1.9, 1.7], "range_without_RPBE": [1.9, 1.6, 1.4]}}}, "in_rev-vdW-DF2": {"apart": {"CHC(CF2)O*": "C to 2 Cu; O to 2 Cu", "CHC(CF)O*": "C to 3 Cu; C to 2 Cu", "F*": "F to 3 Cu"}, "along_the_path": {"before": {"eV_against_the_top_on_the_structures_mesh": -0.51, "parting_C5–F7_Å": 1.39, "bonded": "C to 3 Cu; C to 1 Cu"}, "top": {"eV_against_the_top_on_the_structures_mesh": 0.0, "parting_C5–F7_Å": 2.17, "bonded": "C to 3 Cu; C to 1 Cu; F to 1 Cu"}, "after": {"eV_against_the_top_on_the_structures_mesh": -0.48, "parting_C5–F7_Å": 3.25, "bonded": "C to 3 Cu; C to 1 Cu; F to 3 Cu"}}, "at_the_top": {"bonds_to_the_slab_Å": {"C1–Cu(s)": [2.0, 2.04, 2.11], "C5–Cu(s)": [1.91], "F7–Cu(s)": [1.96]}, "own_bonds_Å": {"C1–H2": 1.11, "C1–C3": 1.47, "C3–O4": 1.23, "C3–C5": 1.52, "C5–F6": 1.31}, "bader_charge_e": -1.22, "bader_charges_e": {"C1": -0.5, "H2": 0.05, "C3": 0.98, "O4": -1.03, "C5": 0.55, "F6": -0.62, "F7": -0.64}, "work_function_eV": {"clean": 5.02, "with_it": 6.1}, "d_band_centre_of_the_bonded_atoms_when_clean_eV": -2.44, "largest_move_of_a_slab_atom_Å": 0.12, "wavenumbers_cm-1": "174i 53 58 94 134 224 262 285 303 314 379 514 619 664 739 890 1072 1168 1188 1596 2832", "structure_Å": "C1 0.00 0.00 1.46; H2 -0.86 0.42 2.02; C3 0.94 -0.48 2.48; O4 0.75 -0.49 3.69; C5 2.25 -1.01 1.90; F6 3.07 -1.42 2.83; F7 3.02 1.01 1.79; Cu(s) -0.09 -1.44 0.07; Cu(s) -1.31 0.83 0.03; Cu(s) 1.21 0.89 0.08; Cu(s) 2.53 -1.44 0.06; Cu(s) 3.85 0.84 0.03"}}, "run_times": ["a search for a fragment's poses with the learned potential PET-MAD (71 atoms): 568 s on 16 vCPUs (AMD EPYC).", "a search for a step's saddles with the learned potential PET-MAD (71 atoms): 643 s on 16 vCPUs (Intel Xeon).", "rev-vdW-DF2 search for a saddle and its ends in our DFT code, with the learned potential PET-MAD choosing the steps, 2 runs (71 atoms): 526 to 791 s each on 16 vCPUs (AMD EPYC, Intel Xeon).", "rev-vdW-DF2 relaxation of a slab in our DFT code (64 atoms): 33 s on 16 vCPUs (AMD EPYC).", "rev-vdW-DF2 single point on a slab in our DFT code, with a search for lower electronic states, 3 runs (64 to 71 atoms): 61 to 458 s each on 16 vCPUs (AMD EPYC, Intel Xeon).", "r²SCAN+rVV10 single point on a slab in our DFT code, with a search for lower electronic states, 2 runs (64 to 71 atoms): 156 to 223 s each on 16 vCPUs (AMD EPYC).", "optB88-vdW single point on a slab in our DFT code, with a search for lower electronic states, 2 runs (64 to 71 atoms): 51 to 124 s each on 16 vCPUs (AMD EPYC, Intel Xeon).", "RPBE single point on a slab in our DFT code, with a search for lower electronic states, 2 runs (64 to 71 atoms): 42 to 335 s each on 16 vCPUs (AMD EPYC, Intel Xeon).", "searches for saddles and their ends with a learned potential, and not DFT (71 atoms): 16 s on one shared H100.", "rev-vdW-DF2 force constants of an adsorbate by finite differences in our DFT code, 2 runs (71 atoms): 237 to 595 s each on 16 vCPUs (AMD EPYC)."]}